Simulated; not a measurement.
{"formula": "ScRhAl", "space_group": "Imma", "property": "optical response and colour of a metal", "method": {"name": "r²SCAN", "program": "dft", "known_error": "In our tests on 21 metals, its reflectance near 633 nm missed the measured one by 4 percentage points in the median, but by 19 to 28 in copper, TiN and AuAl₂, and in an earlier test by 38 in VN."}, "notes": ["The spectrum is that of independent particles, without local fields or spin–orbit coupling. The free electrons' damping isn't calculated, but taken as 0.1 eV. The transitions between bands are smeared by 0.1 eV, and their lifetimes, which would smooth peaks and dips, are left out.", "A reflectance is a flat surface's at normal incidence, and the colour is that of its mirror reflection in daylight. They and ε are means over polarisations. The film is free-standing and has that mean ε, and the sunlight is AM1.5G. The sphere is far smaller than the wavelength, and a value for a range is a mean over photon energy.", "The lowest plasmon is taken as the first energy at which ε₁ rises through zero with an ε₂ under 2, or under 5 if that zero is sharp. The strongest peak of energy loss can lie far higher. Over 8 eV ε₁ often grazes zero, so the plasmon can be many eV wide, and another zero could have counted. Its energy hasn't been tested against measurement."], "structure": {"cell": {"a": 5.222, "b": 5.501, "c": 6.905}, "sites": [["Sc", "4e", 0, 0.25, 0.6356], ["Rh", "4a", 0, 0, 0], ["Al", "4c", 0.25, 0.25, 0.25]], "relaxed_in": "r²SCAN", "starting_structure": "a calculated one from the Alexandria database"}, "values": {"unscreened_plasma_energy_of_free_electrons_eV": 4.51, "least_unscreened_plasma_energy_over_polarisations_eV": 3.44, "polarisation_of_plasmon_and_onset": "along c", "lowest_plasmon_eV": 16.22, "interband_onset_eV": null, "reflectance_percent": {"450 nm": 49, "550 nm": 49, "633 nm": 55, "650 nm": 55}, "permittivity_at_633_nm": {"ε1": -2.7, "ε2": 16}, "interband_ε2": {"0.5 eV": 84, "0.75 eV": 37, "1 eV": 34, "1.25 eV": 24, "1.5 eV": 16, "2 eV": 16, "3 eV": 13, "5 eV": 7.1}, "plasmonic_quality_−ε1/ε2_at_633_nm": 0.17, "colour_CIELAB": {"L*": 76, "a*": 3, "b*": 2, "C*": 3}, "sunlight_absorbed_by_an_opaque_piece_percent": 40, "daylight_through_a_10_nm_film_percent": 29, "width_of_hyperbolic_range_eV": 0.0, "absorption_of_a_small_sphere_in_water_um2_per_um3": {"400 to 700 nm": 18, "700 to 1350 nm": 6.1}, "mean_interband_ε2_from_800_to_2500_nm": 35}, "ground_state": {"method": "r²SCAN", "program": "dft", "energy_above_hull_meV_per_atom": 72, "magnetic_order": "none"}, "notes_on_the_results": {"notes": ["The free electrons' plasma energy is 4.51 eV (4.7 along a, 3.4 along b and 5.2 along c). The plasmon is given for light polarised along c, where the crystal conducts best. With the transitions between bands, the lowest plasmon lies at 16.22 eV, where that polarisation's ε₁ rises through zero and ε₂, with the free electrons' part, is 0.81.", "For light polarised along c, the ε₂ of the transitions between bands is already over 1 at 0.3 eV, the lowest energy that is looked at, so no onset is given. A clear window, in which it stays under 1 just above the plasmon, is looked for only where the plasmon lies under 5 eV.", "At 633 nm, by axis, ε is −4.6 + 12i along a, 0.49 + 19i along b and −4.1 + 18i along c. Depending on the polarisation, it reflects 55% along a, 53% along b and 57% along c, a contrast of 4 points.", "The absorption of a small sphere of it in water has no strong, clear peak between 0.5 and 5 eV, but rises to 67 μm² per μm³ by 5 eV. The sphere's plasmon needs ε₁ near −3.5 and a small ε₂.", "From 4.75 eV to 6.02 eV, ε₁ is negative for one polarisation and positive for another, and that is the widest of several such stretches. But to count as hyperbolic it has to be larger in size than ε₂ in both, and no such range is 0.05 eV wide. Within that stretch it comes nearest at 5.60 eV, where ε is −1.3 + 6.6i along a, 1.7 + 6.1i along b and −2.8 + 6.7i along c.", "The remaining notes are on the crystal's structure and ground state.", "Another structure of this formula, one from Alexandria in space group Pnma, lies 39 meV per atom below the crystal."]}, "run_times": {"this_property": ["r²SCAN single point with independent-particle optics (6 atoms, 9×9×9 k-mesh, 84 bands, k·p interpolation between the k-points): 2.8 min on 4 vCPUs (Intel Xeon)."]}}